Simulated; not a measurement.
{"formula": "Sc4ZrRu5", "space_group": "P4/mmm", "property": "electric field gradients and quadrupole couplings", "method": {"name": "r²SCAN", "program": "dft", "known_error": "In our tests on 74 crystals, 83 quadrupole couplings of various elements lay typically 10% from the measured ones, and within 25% four times in five, though small ones can be far off."}, "notes": ["The gradients are for atoms at rest. Vzz is the tensor's principal value of largest size. A coupling is the size of eQVzz/h, for the isotope's tabulated quadrupole moment Q (Stone, IAEA, INDC(NDS)-0833, 2021). A site's number counts its element's sites in the structure's order."], "caution": "Some of these results are doubtful; see the notes after them.", "structure": {"cell": {"a": 3.21, "c": 16.009}, "sites": [["Sc", "2g", 0, 0, 0.203], ["Sc", "2g", 0, 0, 0.4008], ["Zr", "1a", 0, 0, 0], ["Ru", "1d", 0.5, 0.5, 0.5], ["Ru", "2h", 0.5, 0.5, 0.099], ["Ru", "2h", 0.5, 0.5, 0.3003]], "relaxed_in": "r²SCAN", "starting_structure": "a calculated one from the Alexandria database"}, "values": {"sites": {"Sc1": {"Vzz_1e21_V_per_m2": 0.01}, "Sc2": {"Vzz_1e21_V_per_m2": 0.14, "asymmetry": 0.0, "Vzz_axis": "along c", "isotope": "45Sc", "quadrupole_coupling_size_MHz": 0.756, "highest_NQR_line_MHz": 0.162}, "Zr": {"Vzz_1e21_V_per_m2": -0.45, "asymmetry": 0.0, "isotope": "91Zr", "quadrupole_coupling_size_MHz": 1.92, "highest_NQR_line_MHz": 0.577}, "Ru1": {"Vzz_1e21_V_per_m2": -0.95, "asymmetry": 0.0, "isotope": "101Ru", "quadrupole_coupling_size_MHz": 10.6, "highest_NQR_line_MHz": 3.17}, "Ru2": {"Vzz_1e21_V_per_m2": 1.04, "asymmetry": 0.0, "isotope": "101Ru", "quadrupole_coupling_size_MHz": 11.5, "highest_NQR_line_MHz": 3.46}, "Ru3": {"Vzz_1e21_V_per_m2": -0.62, "asymmetry": 0.0, "isotope": "101Ru", "quadrupole_coupling_size_MHz": 6.87, "highest_NQR_line_MHz": 2.06}}}, "ground_state": {"method": "r²SCAN", "program": "dft", "energy_above_hull_meV_per_atom": 8, "magnetic_order": "none"}, "notes_on_the_results": {"notes": ["At Sc2, a coarser mesh of k-points changes the gradient by 12%.", "At Zr, Ru1, Ru2 and Ru3, a coarser mesh of k-points may change the gradient by up to a quarter, or by 0.04 × 10²¹ V/m² where it is small.", "At Sc1 the asymmetry comes out as 0.00, with Vzz along c, and 45Sc's coupling and highest NQR line as 0.068 and 0.015 MHz. Only Vzz is given as a value, and it shows only that the gradient is near zero, since in a metal so small a one may be mostly the k-mesh's noise."]}, "run_times": {"this_property": ["r²SCAN single point with electric field gradients (10 atoms, 2,400 k-points): 16 s on 16 vCPUs (AMD EPYC).", "r²SCAN single point with electric field gradients (10 atoms, 1,176 k-points): 29 s on 4 vCPUs (AMD EPYC).", "Together these used 6.2 vCPU-minutes."]}}